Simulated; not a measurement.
{"formula": "MgScInS4", "space_group": "Imma", "property": "quasiparticle band gap", "method": {"name": "G₀W₀ from r²SCAN, without phonons or spin–orbit coupling, but for the values that name the coupling", "program": "dft", "known_error": "In our tests on 16 semiconductors with heavy atoms, none an oxide, G₀W₀ from r²SCAN missed the measured band gap by 0.2 eV on average without spin–orbit coupling, and by 0.13 with it."}, "notes": ["For the gap with spin–orbit coupling, each band edge is moved as the coupling moves it in r²SCAN.", "Excitons absorb light below this gap: by some tens of meV in a covalent semiconductor, by up to several tenths of an eV in an oxide, and by 1 to 4 eV where molecular ions or separate groups, such as NO₂⁻ or VO₄³⁻, hold them.", "The DFT code gives the quasiparticle levels, and our own scripts extrapolate them in plane waves and k-points and interpolate them onto a denser mesh of k-points."], "caution": "Some of these results are doubtful; see the notes after them.", "values": {"band_gap_eV": 2.27, "gap_type": "direct", "valence_top_at": "Γ", "conduction_bottom_at": "Γ", "least_direct_gap_eV": 2.27, "numerical_error_eV": 0.06, "quasiparticle_weight_at_valence_top": 0.76, "quasiparticle_weight_at_conduction_bottom": 0.78, "gap_between_the_same_states_in_r²SCAN_eV": 1.13, "gap_between_the_same_states_with_bare_exchange_eV": 8.3, "band_gap_with_spin_orbit_eV": 2.25, "least_direct_gap_with_spin_orbit_eV": 2.25}, "structure": {"cell": {"a": 7.534, "b": 7.568, "c": 10.73}, "sites": [["Mg", "4c", 0.25, 0.25, 0.25], ["Sc", "4a", 0, 0, 0], ["In", "4e", 0, 0.25, 0.6333], ["S", "8h", 0, 0.0198, 0.2393], ["S", "8i", 0.2349, 0.25, 0.0064]], "relaxed_in": "r²SCAN", "starting_structure": "a calculated one from the Alexandria database"}, "ground_state": {"method": "r²SCAN", "program": "dft", "energy_above_hull_meV_per_atom": 9, "band_gap_eV": 1.13, "magnetic_order": "none"}, "notes_on_the_results": {"notes": ["On 48 k-points, with the screening and the empty bands cut off at 100 eV, G₀W₀'s gap is an unconverged 2.16 eV. Extrapolating the mesh, from 16 and 48 points, changes that by +0.02 eV. Extrapolating the basis, by runs with harder PAW files and cutoffs of up to 260 eV on a coarser mesh, and by a remainder that is fitted to higher cutoffs in small cells, changes it by +0.09 eV. The numerical error is about ±0.06 eV, mostly from the basis.", "G₀W₀ more than doubles r²SCAN's gap, so it depends more than usual on that start. In our tests on 14 such crystals, a start from HSE06 gave 0.1 to 1.3 eV more, with a median of 0.45."]}, "run_times": {"this_property": ["G₀W₀@r²SCAN quasiparticle energies with their ground state, 4 runs (14 atoms): from 9 s (1 k-point, 753 bands, 100 eV screening cutoff) to 57 s (16 k-points, 753 bands, 100 eV screening cutoff) on 4 vCPUs (Intel Xeon), summing to 2.0 min.", "G₀W₀@r²SCAN quasiparticle energies with their ground state, 2 runs (14 atoms): 26 s (1 k-point, 2,978 bands, 260 eV screening cutoff) and 51 s (48 k-points, 753 bands, 100 eV screening cutoff) on 16 vCPUs (Intel Xeon).", "r²SCAN single point with band energies (14 atoms, 3×3×3 k-mesh, bands at 11 k-points): 9 s on 4 vCPUs (Intel Xeon).", "r²SCAN+SOC single point with band energies (14 atoms, 3×3×3 k-mesh, with a search for the band edges over many further k-points): 12 s on 16 vCPUs (Intel Xeon).", "Together these used 32 vCPU-minutes."]}}